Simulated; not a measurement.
{"formula": "Pd2AgAu3", "space_group": "P4/mmm", "property": "optical response and colour of a metal", "method": {"name": "r²SCAN", "program": "dft", "known_error": "In our tests on 21 metals, its reflectance near 633 nm missed the measured one by 4 percentage points in the median, but by 19 to 28 in copper, TiN and AuAl₂, and in an earlier test by 38 in VN."}, "notes": ["The spectrum is that of independent particles, without local fields or spin–orbit coupling. The free electrons' damping isn't calculated, but taken as 0.1 eV. The transitions between bands are smeared by 0.1 eV, and their lifetimes, which would smooth peaks and dips, are left out.", "A reflectance is a flat surface's at normal incidence, and the colour is that of its mirror reflection in daylight. They and ε are means over polarisations. The film is free-standing and has that mean ε, and the sunlight is AM1.5G. The sphere is far smaller than the wavelength, and a value for a range is a mean over photon energy.", "r²SCAN puts the filled d bands of Au too high, so any transitions from them begin too low, in a true metal by some tenths of an eV.", "The lowest plasmon is taken as the first energy at which ε₁ rises through zero with an ε₂ under 2, or under 5 if that zero is sharp. The strongest peak of energy loss can lie far higher. Over 8 eV ε₁ often grazes zero, so the plasmon can be many eV wide, and another zero could have counted. Its energy hasn't been tested against measurement."], "values": {"unscreened_plasma_energy_of_free_electrons_eV": 6.64, "least_unscreened_plasma_energy_over_polarisations_eV": 5.99, "polarisation_of_plasmon_and_onset": "across c", "lowest_plasmon_eV": 22.18, "interband_onset_eV": null, "reflectance_percent": {"450 nm": 53, "550 nm": 58, "633 nm": 63, "650 nm": 64}, "permittivity_at_633_nm": {"ε1": -8.5, "ε2": 15}, "interband_ε2": {"0.5 eV": 51, "0.75 eV": 24, "1 eV": 21, "1.25 eV": 20, "1.5 eV": 19, "2 eV": 14, "3 eV": 10, "5 eV": 4.9}, "plasmonic_quality_−ε1/ε2_at_633_nm": 0.57, "colour_CIELAB": {"L*": 81, "a*": 2, "b*": 5, "C*": 5}, "sunlight_absorbed_by_an_opaque_piece_percent": 33, "daylight_through_a_10_nm_film_percent": 31, "width_of_hyperbolic_range_eV": 0.0, "absorption_of_a_small_sphere_in_water_um2_per_um3": {"400 to 700 nm": 21, "700 to 1350 nm": 5.1}, "mean_interband_ε2_from_800_to_2500_nm": 24}, "structure": {"cell": {"a": 2.881, "c": 11.958}, "sites": [["Pd", "2g", 0, 0, 0.3363], ["Ag", "1a", 0, 0, 0], ["Au", "1d", 0.5, 0.5, 0.5], ["Au", "2h", 0.5, 0.5, 0.1731]], "relaxed_in": "r²SCAN", "starting_structure": "a calculated one from the Alexandria database"}, "ground_state": {"method": "r²SCAN", "program": "dft", "energy_above_hull_meV_per_atom": 22, "magnetic_order": "none"}, "notes_on_the_results": {"notes": ["The free electrons' plasma energy is 6.64 eV (6.9 across c and 6.0 along c). The plasmon is given for light polarised across c, where the crystal conducts best. That polarisation's ε₁ first rises through zero at 6.61 eV, but with an ε₂ of 3.6 that is too damped to count as a plasmon. With such a loss a zero counts only if its width is under a fifth of its energy, and this one's width is more than that energy. The lowest zero that is sharp, or has little loss, is the plasmon at 22.18 eV.", "For light polarised across c, the ε₂ of the transitions between bands is already over 1 at 0.3 eV, the lowest energy that is looked at, so no onset is given. A clear window, in which it stays under 1 just above the plasmon, is looked for only where the plasmon lies under 5 eV.", "At 633 nm, depending on the polarisation, it reflects 64% across c and 60% along c, a contrast of 4 points.", "The absorption of a small sphere of it in water has no strong, clear peak between 0.5 and 5 eV, but rises to 84 μm² per μm³ by 5 eV. The sphere's plasmon needs ε₁ near −3.5 and a small ε₂.", "From 5.79 eV to 6.60 eV, ε₁ is negative for one polarisation and positive for another. But to count as hyperbolic it has to be larger in size than ε₂ in both, and no such range is 0.05 eV wide. Within that stretch it comes nearest at 6.24 eV, where ε is −0.35 + 4.0i across c and 0.33 + 3.7i along c.", "The remaining notes are on the crystal's structure and ground state.", "The crystal lies 22 meV per atom above another structure of this formula, one from Alexandria in space group Fddd."]}, "run_times": {"this_property": ["r²SCAN single point with independent-particle optics (6 atoms, 576 k-points, 288-point k-mesh for the optics, 100 bands, k·p interpolation between the k-points): 1.7 min on 4 vCPUs (AMD EPYC)."]}}